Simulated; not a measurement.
{"formula": "HoAuSn", "space_group": "F-43m", "property": "lattice thermal conductivity", "of": {"temperature_K": 300}, "method": {"name": "the phonons' Boltzmann equation with three-phonon, four-phonon and isotope scattering, and wave-like tunnelling between branches, on forces from r²SCAN", "program": "Our DFT code, phono3py 4.13 and FourPhonon 1.3, with our own scripts for the force constants", "known_error": "In our test of r²SCAN near 300 K on 44 crystals that are bonded in three dimensions, it lay typically 13% above single crystals' measured values and 50% above polycrystals', and one in ten was off by a factor of 2."}, "notes": ["The conductivity is a mean over directions, for the perfect lattice as it is at 0 K, whether or not that survives to this temperature.", "The force constants were fitted to the forces in 78 randomly displaced supercells, without the long-range forces of Born charges, for which the crystal's gap in r²SCAN is too narrow.", "The strongest bonds set the cubic forces' share, which says little of a loosely held atom.", "The carriers' medians are weighted by the heat that each mode carries, and that of the free path needn't be the product of the other two. These medians follow whichever modes still carry the heat, so more scattering can raise them.", "Branches are counted from the lowest at each wavevector.", "The phonons' mesh has 4,913 wavevectors, and a listed mode's share of the heat is that of all its equivalent wavevectors together. The modes nearest Γ also stand for the longer waves that the mesh misses, so their shares, and those of the lowest frequencies, depend on the mesh.", "Tunnelling between branches is in the conductivity, and is left out of the shares of the heat and of the medians.", "The grains' walls are taken to scatter every phonon.", "The 4f levels of Ho, which scatter phonons and hold heat in a real crystal, are left out.", "Wavevectors q are in the reciprocal axes of the conventional cell.", "Our tests of these vibrations against measurement had no crystal with a partly filled 4f shell in the core.", "The values leave out spin–orbit coupling.", "The remaining notes are on the crystal's structure and ground state.", "Ho is calculated as trivalent, with its 4f electrons held in the core, so their moment and levels are left out. Its PAW file is pslibrary's, regenerated with an added f projector that was set by agreement with VASP.", "In an intermetallic compound, boride, carbide or silicide of a transition metal, the gap in r²SCAN can be too wide as well as too narrow.", "With spin–orbit coupling a gap in r²SCAN is usually too narrow, so it needn't be nearer the real one than the gap without.", "The ground state's values with spin–orbit coupling are our DFT code's without it, plus the changes that VASP finds in r²SCAN, since our DFT code can't add it with our PAW files that hold 4f electrons in the core."], "structure": {"cell": {"a": 6.657}, "sites": [["Ho", "4a", 0, 0, 0], ["Au", "4c", 0.25, 0.25, 0.25], ["Sn", "4b", 0.5, 0.5, 0.5]], "relaxed_in": "r²SCAN", "starting_structure": "a measured one from the Crystallography Open Database"}, "values": {"conductivity_W_per_m_K": 7.1, "isotopically_pure_conductivity_W_per_m_K": 7.2, "conductivity_in_100_nm_grains_W_per_m_K": 4.1, "frequency_below_which_heat_is_carried_in_100_nm_grains_cm-1": {"50%": 62, "90%": 125}, "percent_of_heat_by_the_lowest_three_branches_in_100_nm_grains": 67, "lattice_thermal_diffusivity_mm2_per_s": 4.4, "isochoric_heat_capacity_MJ_per_m3_K": 1.64, "heat_carriers": {"median_free_path_nm": 48, "median_speed_km_per_s": 1.9, "median_lifetime_ps": 24, "percent_of_heat_capacity_that_carries_half_the_heat": 1.6}, "frequency_below_which_heat_is_carried_cm-1": {"50%": 45, "90%": 116}, "percent_of_heat_by_frequency_cm-1": {"0 to 20": 22, "20 to 40": 22, "40 to 60": 21, "60 to 80": 13, "80 to 100": 4, "100 to 120": 11, "120 to 140": 5, "over 140": 3}, "percent_of_heat_by_branch": {"1": 26, "2": 22, "3": 31, "4": 6, "5": 4, "6": 7, "7 to 9": 3}, "modes_that_carry_the_most_heat": [{"branch": 1, "at": "q = (1/17, 1/17, 1/17)", "equivalent_wavevectors": 8, "frequency_cm-1": 10, "speed_km_per_s": 2.0, "lifetime_ps": 470, "percent_of_heat": 4.2}, {"branch": 2, "at": "q = (1/17, 1/17, 1/17)", "equivalent_wavevectors": 8, "frequency_cm-1": 10, "speed_km_per_s": 2.0, "lifetime_ps": 470, "percent_of_heat": 4.2}, {"branch": 3, "at": "q = (2/17, 0, 0)", "equivalent_wavevectors": 6, "frequency_cm-1": 21, "speed_km_per_s": 3.6, "lifetime_ps": 200, "percent_of_heat": 4.2}, {"branch": 3, "at": "q = (1/17, 1/17, 1/17)", "equivalent_wavevectors": 8, "frequency_cm-1": 20, "speed_km_per_s": 3.8, "lifetime_ps": 110, "percent_of_heat": 3.8}, {"branch": 3, "at": "q = (3/17, 1/17, 1/17)", "equivalent_wavevectors": 24, "frequency_cm-1": 36, "speed_km_per_s": 3.5, "lifetime_ps": 53, "percent_of_heat": 3.3}, {"branch": 1, "at": "q = (2/17, 2/17, 0)", "equivalent_wavevectors": 12, "frequency_cm-1": 16, "speed_km_per_s": 1.9, "lifetime_ps": 240, "percent_of_heat": 2.2}, {"branch": 3, "at": "q = (2/17, 2/17, 0)", "equivalent_wavevectors": 12, "frequency_cm-1": 31, "speed_km_per_s": 3.6, "lifetime_ps": 60, "percent_of_heat": 2.1}, {"branch": 1, "at": "q = (2/17, 0, 0)", "equivalent_wavevectors": 6, "frequency_cm-1": 13, "speed_km_per_s": 2.1, "lifetime_ps": 270, "percent_of_heat": 2.0}], "heat_capacity_weighted_anharmonic_linewidth_percent_of_frequency": 0.7, "cubic_forces_at_classical_thermal_displacements_percent_of_harmonic": 16, "four_phonon_percent_of_heat_carrying_phonons_scattering": 7, "tunnelling_percent_of_conductivity": 1}, "ground_state": {"method": "r²SCAN", "program": "our DFT code", "energy_above_hull_meV_per_atom": 0, "magnetic_order_without_4f_moments": "none"}, "notes_on_the_results": {"notes": ["The conductivity would be 8% higher without four-phonon scattering, and unchanged in the relaxation-time approximation.", "Our own correction for the longest sound waves, which phono3py's mesh samples poorly, gives 10% of the conductivity.", "By the fitted force constants, the lowest optical mode at Γ is 131 cm⁻¹, with 55% of its kinetic energy on Au and 40% on Ho; and the lowest mode of the waves that double the cell, at L, is 57 cm⁻¹, moving the atoms mostly across the wavevector, with 60% of its kinetic energy on Au, 29% on Ho and 11% on Sn. A mode can be low because its atoms are heavy, so these shares needn't show which atom is held most loosely.", "A separate calculation of its harmonic spectrum, by frozen waves, found no imaginary mode at its own wavevectors."]}, "run_times": {"this_property": ["Drawing of randomly displaced supercells: 1 s on 4 vCPUs (Intel Xeon).", "Our DFT code, r²SCAN single point, 76 runs: from 14 s (30 atoms, 3×3×3 k-mesh) to 68 s (30 atoms, 80 k-points) on 16 vCPUs (AMD EPYC), summing to 35 min.", "Our DFT code, r²SCAN single point, 6 runs (18 atoms, 36 k-points): 39 to 46 s each on 4 vCPUs (AMD EPYC), summing to 4.1 min.", "phono3py and FourPhonon, phonon Boltzmann transport with three-phonon scattering and randomly sampled four-phonon processes, after a fit of force constants to given forces (3 atoms, 4,913 three-phonon q-points): 83 s on 16 vCPUs (Intel Xeon).", "Together these used 9.9 vCPU-hours."]}}